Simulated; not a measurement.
{"material": "amorphous SiO₂/largely crystalline HfO₂ with an oxide layer of 50% Mo and 50% Yb", "family": "dipole layers between amorphous silica and largely crystalline hafnia", "design": {"dopant": "Yb", "codopant": "Mo", "share": 50}, "added_cations_1e14_per_cm2": {"Mo": 3.63, "Yb": 3.63}, "method": "Learned potentials made this structure. NEP89 quenched the two films, and PET-MAD relaxed them, and then, with every mass set to 25 u, melted the middle of the stack at 5000 K, held it at 3200 K for 4.5 ps, cooled it to 1400 K in 9 ps and then to 100 K, and relaxed it. r²SCAN in VASP at 420 eV (PAW, Γ point, dipole correction) then relaxed it for up to 12 steps, towards 0.12 eV/Å. Atoms tagged 0 stayed where the potentials put them, and those tagged 2 moved as one body. A threshold shift is the vacuum step of a blank, which is the same stack with a layer of HfO₂, less this stack's. The learned potential is poor for open 4f shells, so it melted Lu in place of Yb, and only the DFT relaxation tells the two apart. There Yb is trivalent, with its 4f electrons held in the core, so their levels are left out of the gap. Our DFT code has no PAW file of Eu, Gd or Yb with 4f in the core, so VASP calculated these cells. The undoped ones are our DFT code's.", "check_against_measurements": {"summary": "This method missed its check against measured shifts twice. At first, against the stack with no layer, only three of La, Al, Y, Mg and Sc had the right sign, where four were asked. The blank was brought in after that, and Ti, Ta, Sr and three lanthanides were tried, the last with Y standing in for them in the melt. Differences between layers were then 0.32 V off (root mean square), where 0.25 was allowed and predicting no change gives 0.44. Against the blank, ten of the 11 shifts were too negative, and two of the three measured as positive weren't reproduced. The most negative shift was about twice the largest reported for it, and for the four new elements with negative measured shifts, differences were no better than predicting none. So the check supports a large change's direction, and not its size. Most measured doses are unknown, and two values are inferred from abstracts. The other elements, and the gap, thickness and energy, are unchecked.", "properties": {"threshold shift": {"bar": "missed, with differences between layers 0.32 V off, where 0.25 was allowed and predicting no change gives 0.44, and two of three measured positive shifts not reproduced", "least_change_taken_as_resolved": "0.75 V"}}}, "limits": "There is no silicon channel, gate metal or fixed charge, and the layer was put at the interface by hand. The potentials have no explicit long-range electrostatics. PET-MAD's energies favour large dipoles more than r²SCAN's do, so it probably exaggerates differences between layers. The slab's free faces can set its gap. The melt's height is fixed by an assumed volume for each oxide, which the added thickness mostly repeats.", "zero_of_the_shifts": "The blank only adds HfO₂ to HfO₂, which should shift nothing, yet its vacuum step lies 0.26 ± 0.05 V from that of the stack with no layer, for an unknown cause. So the zero of these shifts is unsure by about that much, and those from the blank were mostly more negative than the measured ones. This layer's mean shift is negative from the blank and positive from the stack with no layer, so the calculation doesn't show which way it moves a threshold.", "cells": 128, "threshold_shift_V": {"mean": -0.118, "standard_error": 0.078}, "added_thickness_angstrom": {"mean": 3.447, "standard_error": 0.026}, "slab_gap_r2SCAN_plus_HSE06_opening_eV": {"mean": 3.261, "standard_error": 0.051}, "energy_per_cation_from_crystalline_oxide_eV": {"mean": -0.09, "standard_error": 0.037}, "single_cells_shifts_V": [0.99, -1.37, 1.16, 0.67, -2.84, -0.48, -0.12, 0.42, -0.84, -0.82, -1.14, -1.55, 0.81, 0.28, -1.81, 0.31, 0.19, -0.52, 0.71, 2.28, -1.26, 0.76, -1.1, -0.88, 0.35, 1.95, -1.93, -0.78, -0.78, -0.71, 0.28, -0.24, -0.25, -0.16, -0.3, -0.73, 0.13, 0.18, 0.91, -0.56, -0.59, -0.27, -0.1, -1.01, -0.38, 0.81, -0.02, -0.17, 0.09, 0.01, -1.38, 1.24, 0.72, -0.57, 2.11, 0.47, 1.45, -0.12, -0.61, -0.77, -0.48, 0.03, -0.1, -0.42, 0.87, -0.35, -1.35, 1.07, -1.45, -0.4, -1.49, 1.43, -0.12, 1.14, -0.09, -0.53, -0.27, -0.23, -0.9, -0.16, -1.39, -0.02, -1.31, -0.91, 1.01, -1.3, -0.24, -1.13, 0.42, -0.97, -0.07, -0.72, 0.97, 0.25, 1.58, -0.3, -0.44, 0.92, 0.93, -0.55, -1.12, -0.31, -0.53, 0.34, 1.26, -0.25, -1.13, -0.72, 0.93, -0.3, -0.35, 1.48, 0.19, 0.27, 0.15, 0.49, 0.41, 0.08, -0.1, -0.36, -0.42, 1.41, 0.5, 0.17, -0.87, -0.63, -0.57, -0.11], "report": "Means over 128 cells, each ± its standard error. Learned potentials melted, quenched and relaxed them, and r²SCAN relaxed their middles further.\nThreshold shift from the blank: −0.12 ± 0.08 V. Single cells scatter by 0.88 V, with quartiles of −0.71, −0.20 and +0.42 V.\nThat is a dipole of −0.04 ± 0.03 D for each added cation, counted positive where the hafnia's side is positive.\nFrom the stack with no layer, the shift would be +0.15 ± 0.09 V. The check against measurements didn't settle which zero is better. The two zeros give opposite signs here.\nFormal ionic charges on the same atoms, with no electronic screening, would give +0.50 ± 0.39 V from the blank.\nNo measured shift was compared for Mo.\nNo measured shift was compared for Yb.\nMo: effective coordination number 4.1, with Mo–O bonds of 1.80 Å. Of its oxygens, 16% also bind Si and 42% Hf. Its depths have a standard deviation of 1.7 Å.\nYb: effective coordination number 5.2, with Yb–O bonds of 2.19 Å. Of its oxygens, 34% also bind Si and 46% Hf. Its depths have a standard deviation of 2.2 Å.\nAgainst the stack with no layer, Si–O–Si bridges change by −0.7 ± 0.2 a cell, and oxygens on just one Si by +1.6 ± 0.4. Against the blank, whose HfO₂ itself opens about two bridges, they change by +1.3 ± 0.2 and −2.5 ± 0.4.\nThickness added to the stack with no layer: +3.45 ± 0.03 Å. The melt was held 3.38 Å taller, by an assumed 46.6 Å³ for each added cation with its oxygen, so this thickness mostly repeats an input.\nGap of the whole slab: 3.26 ± 0.05 eV, against 5.09 in the blank. It is r²SCAN's mean of 2.14 eV, plus the 1.12 eV that HSE06 adds in 4 of the cells.\nIn r²SCAN the highest filled state lies 93% on O, with 37% in the two unmelted outer layers. In r²SCAN the lowest empty state lies 70% on Mo, 24% on O, with 0% in the two unmelted outer layers. A state's shares are of its weight inside VASP's PAW spheres, and another division would give other shares.\nEnergy to take in a cation from MoO₃ (space group 52, relaxed in r²SCAN in VASP) and Yb₂O₃ (space group 206, relaxed in r²SCAN in VASP): −0.09 ± 0.04 eV. It includes what the fast quench leaves in the glass.\nThe learned potential is poor for open 4f shells, so it melted Lu in place of Yb, and only the DFT relaxation tells the two apart. The undoped ones are our DFT code's.\nr²SCAN's root mean square force on the melted atoms was 0.25 eV/Å before it relaxed them. The largest force left in a cell has a median of 0.23 eV/Å, and is at most 1.53.", "run_times": ["melt and quench of 2 cells with the learned potential PET-MAD, 64 runs (170 atoms): 2,215 to 4,688 s each on 4 vCPUs (AMD EPYC, Intel Xeon).", "r²SCAN relaxation in VASP, 128 runs (170 atoms): 1,305 to 7,396 s each on 16 vCPUs (AMD EPYC, Intel Xeon).", "HSE06 single point in VASP, 4 runs (170 atoms): 1,923 to 3,424 s each on 16 vCPUs (AMD EPYC, Intel Xeon)."]}